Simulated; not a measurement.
{"material": "amorphous ZrO₂", "defect": "As in place of O", "method": "These results are calculated by density functional theory, in the hybrid HSE06 unless a key names another functional. The film is modelled by 6 periodic cells, with no surface, which were chosen from 12 for a low energy and a wide gap. First the learned potential PET-MAD-S 1.6 quenched them from the melt at about 70 K/ps, with springs to keep hot anions from pairing. r²SCAN then aged each by keeping whichever of over 100 local disturbances lowered it, and r²SCAN+rVV10 relaxed it to zero stress. Plain r²SCAN then relaxed its atoms once more. Each site is a random O atom of a cell. The film only relaxes about the defect, and isn't melted or annealed with it, so an impurity that was there during growth may be bonded otherwise. Our plane-wave PAW DFT code relaxed each charge at fixed volume and spin, first in r²SCAN (500 eV) from distorted starts and from the neighbouring charges' structures, and then in HSE06 (450 eV) from the best of those, at Γ. Spin–orbit coupling and zero-point motion are left out. Charged cells have Kumagai and Oba's correction, and vertical levels that of Gake et al., both in our own code, with the film's dielectric constants from perturbation theory in r²SCAN, at Γ in one to three of its cells.", "known_error": "In our tests, mostly on vacancies, H and main-group guests in oxides and nitrides, a site's thermodynamic level in HSE06 moved by 0.05 eV in VASP at the same structures (root mean square), by 0.2 in a cell four times as large, and by 0.2 with 60% more starts, which moved a mean of six sites by 0.1. Most hardly moved, and a few by 1 eV or more. Those starts moved HSE06's vertical levels by 0.4 eV, and formation energies in both HSE06 and r²SCAN by 0.2, apart from two sites in Si₃N₄. Where we compared them, HSE06's gaps of such cells lay from about 1.5 eV under measured ones (SiO₂ and AlN) to about 1 over (Nb₂O₅), so whether a level near an edge is in a real film's gap isn't settled.", "check_against_measurements": "In HSE06, eleven vertical levels in amorphous oxides were 0.9 eV from measured absorption, photoemission and detrapping energies (root mean square), which misses our bar of 0.6, though an absorption also has the attraction that these leave out. The error in a change was 1.2 eV, against 2.1 for predicting none. HSE06's thermodynamic levels in two silicate glasses failed against redox potentials in melts: under 80% of pairs were in order, and changes were worse than predicting none. A melt compensates each charge and these cells don't, and the errors follow the defect's charge, by about 1 eV for each unit.", "definitions": "A level is the Fermi level at which two relaxed charges are equal in energy, whatever barrier lies between them. A vertical level keeps the atoms of its first charge, and has no attraction between electron and hole. Each method's edges are its own highest filled and lowest empty levels of the same cell with nothing added. They can be tail states, and they and the film's own traps can lie on the miscoordinated atoms that a fast quench leaves. U is the level at which a charge gains an electron less that at which it loses one. It is given only at sites where every carrier is on or beside the defect, so its mean needn't be the difference of the mean levels. A carrier counts as spread if under about half of it lies in a sphere of 15 atoms' volume. So small a cell can't hold a shallow, hydrogen-like state. A state with no unpaired electron is spin-restricted. Each method has its own state of each charge, which is the lowest that it found, except that one with a spread carrier has to be 0.7 eV lower to count, and one with a carrier trapped elsewhere 0.5 eV. Charges that weren't tried can be lower, as the film itself can trap further carriers. A bond is any contact within 0.45 Å of the covalent radii's sum that no third atom bridges at over 80°. Formation energies have the Fermi level at the method's own valence edge, and exchange atoms with black As and O₂ molecules. They leave out what the glass itself gained, where undoing the defect shows a gain. An atom's spin or share is that in its Voronoi cell.", "charges_tried": ["+1", "0", "−1"], "site": "6 of 6", "place_angstrom": [9.17, 5.47, 8.89], "bonds_of_the_O_that_was_there_in_r2scan": "Zr at 2.03, Zr at 2.07, Zr at 2.22 Å", "the_host_cells_atoms_by_number_of_bonds_in_r2scan": {"O": {"2": 3, "3": 46, "4": 23}, "Zr": {"5": 1, "6": 15, "7": 19, "8": 1}}, "structure_before_relaxing_made_from_the_r2scan_host": {"lattice_angstrom": [[10.994, 0.081, 0.074], [0.081, 10.905, 0.126], [0.074, 0.126, 11.398]], "positions_angstrom": {"O1": [4.86, 6.27, 2.72], "O2": [1.33, 9.78, 9.16], "O3": [1.56, 4.63, 2.19], "O4": [8.63, 9.08, 5.44], "O5": [1.15, 8.59, 0.86], "O6": [3.17, 3.55, 7.18], "O7": [1.29, 1.63, 1.76], "O8": [3.25, 0.79, 4.55], "O9": [8.78, 1.88, 11.35], "O10": [1.94, 6.89, 8.3], "O11": [4.23, 0.2, 7.14], "O12": [4.74, 4.0, 4.58], "O13": [1.36, 8.25, 5.72], "O14": [10.68, 7.02, 3.38], "O15": [9.12, 9.49, 0.29], "O16": [6.85, 5.17, 5.95], "O17": [9.93, 2.84, 2.06], "O18": [4.96, 5.86, 8.53], "O19": [7.55, 9.6, 9.31], "O20": [2.74, 5.62, 5.71], "O21": [7.05, 10.8, 6.62], "O22": [7.15, 7.21, 10.56], "O23": [6.08, 8.7, 4.34], "O24": [2.41, 1.27, 8.63], "O25": [8.53, 10.79, 3.04], "O26": [8.61, 3.41, 7.22], "O27": [5.68, 0.13, 3.44], "O28": [7.58, 5.42, 1.07], "O29": [0.25, 1.06, 4.26], "O30": [7.29, 3.99, 10.38], "O31": [9.87, 10.48, 9.27], "O32": [3.7, 9.11, 5.3], "O33": [3.99, 8.4, 8.26], "O34": [10.1, 6.32, 1.08], "O35": [4.88, 6.81, 5.82], "O36": [9.74, 4.17, 11.08], "O37": [2.22, 6.03, 0.09], "O38": [5.79, 3.35, 7.77], "O39": [5.4, 1.76, 5.48], "O40": [8.26, 4.4, 3.23], "O41": [3.13, 10.69, 11.05], "O42": [10.56, 3.95, 4.82], "O43": [4.65, 7.76, 10.76], "O44": [3.84, 3.52, 2.21], "O45": [0.65, 4.57, 8.17], "O46": [1.56, 3.14, 10.99], "O47": [7.77, 1.54, 8.84], "O48": [0.28, 0.12, 0.01], "O49": [0.97, 2.34, 6.91], "O50": [8.19, 2.13, 5.07], "O51": [9.76, 0.25, 6.69], "O52": [10.43, 7.45, 10.1], "O53": [6.68, 10.76, 0.66], "O54": [4.88, 5.27, 11.4], "O55": [10.93, 6.08, 6.26], "O56": [7.51, 7.74, 2.2], "O57": [3.2, 4.48, 9.71], "O58": [2.13, 3.36, 4.54], "O59": [9.99, 8.19, 7.39], "O60": [2.49, 6.91, 3.2], "O61": [8.65, 6.5, 4.8], "O62": [4.62, 2.54, 10.69], "O63": [10.85, 9.64, 4.29], "O64": [10.77, 2.22, 9.39], "O65": [2.59, 9.57, 2.97], "O66": [6.43, 2.47, 2.07], "O67": [5.2, 10.3, 9.78], "O68": [3.85, 0.82, 1.68], "O69": [1.78, 10.8, 6.7], "O70": [5.13, 8.7, 1.71], "O71": [6.96, 8.06, 7.41], "Zr72": [1.81, 3.17, 8.94], "Zr73": [4.86, 4.76, 6.45], "Zr74": [8.81, 6.31, 2.68], "Zr75": [0.59, 2.77, 3.28], "Zr76": [10.78, 2.15, 0.3], "Zr77": [8.27, 11.0, 10.63], "Zr78": [2.06, 10.68, 1.35], "Zr79": [8.59, 9.63, 7.56], "Zr80": [4.85, 0.69, 11.36], "Zr81": [5.99, 8.37, 9.26], "Zr82": [1.09, 4.3, 6.12], "Zr83": [8.92, 3.3, 9.26], "Zr84": [1.01, 6.73, 1.73], "Zr85": [5.31, 10.55, 5.5], "Zr86": [2.97, 1.64, 6.38], "Zr87": [1.74, 10.13, 4.79], "Zr88": [10.83, 6.56, 8.28], "Zr89": [9.38, 0.24, 4.6], "Zr90": [4.16, 8.17, 3.35], "Zr91": [8.58, 4.17, 5.24], "Zr92": [4.9, 2.08, 3.3], "Zr93": [6.91, 7.29, 5.61], "Zr94": [7.09, 1.93, 6.89], "Zr95": [8.93, 6.11, 10.81], "Zr96": [6.99, 9.75, 2.47], "Zr97": [0.28, 0.51, 7.99], "Zr98": [10.95, 9.33, 10.79], "Zr99": [10.35, 7.87, 5.25], "Zr100": [8.01, 3.36, 1.32], "Zr101": [3.33, 10.3, 8.94], "Zr102": [2.94, 4.11, 0.49], "Zr103": [3.01, 7.53, 6.56], "Zr104": [3.26, 4.99, 3.58], "Zr105": [5.44, 4.09, 9.67], "Zr106": [3.37, 6.56, 9.74], "Zr107": [5.81, 6.78, 0.9], "As108": [9.17, 5.47, 8.89]}}, "gap_in_hse06_ev": 5.24, "gap_in_r2scan_ev": 4.07, "levels": [{"charges": "+1/0", "above_valence_edge_in_hse06_ev": 3.64, "below_conduction_edge_in_hse06_ev": 1.6, "above_valence_edge_in_r2scan_ev": 2.66}, {"charges": "0/−1", "above_valence_edge_in_hse06_ev": 2.81, "below_conduction_edge_in_hse06_ev": 2.43, "above_valence_edge_in_r2scan_ev": 2.02}, {"charges": "+1/−1", "above_valence_edge_in_hse06_ev": 3.23, "below_conduction_edge_in_hse06_ev": 2.01, "above_valence_edge_in_r2scan_ev": 2.34}], "vertical_levels": [{"from_charge": "+1", "to_charge": "0", "above_valence_edge_in_hse06_ev": 5.09, "below_conduction_edge_in_hse06_ev": 0.15}, {"from_charge": "0", "to_charge": "+1", "above_valence_edge_in_hse06_ev": 1.58, "below_conduction_edge_in_hse06_ev": 3.66}, {"from_charge": "0", "to_charge": "−1", "above_valence_edge_in_hse06_ev": 4.02, "below_conduction_edge_in_hse06_ev": 1.22}, {"from_charge": "−1", "to_charge": "0", "above_valence_edge_in_hse06_ev": 1.88, "below_conduction_edge_in_hse06_ev": 3.36}], "u_by_charge_in_hse06_ev": {"0": -0.83}, "states_in_hse06": [{"charge": "+1", "unpaired_electrons": 0, "carriers": "on or beside the defect", "lowest_of_the_charges_tried_at_fermi_levels": "below 3.23 eV", "formation_energy_in_r2scan_ev": 3.5, "correction_included_in_hse06_ev": 0.24, "bonds_of_the_added_As": "O at 1.93, Zr at 2.83, Zr at 2.96 Å", "new_bonds_between_anions": ["O26–As108 at 1.93 Å"], "other_minima": [{"uncorrected_energy_over_this_in_hse06_ev": 0.35, "unpaired_electrons": 0}], "unpaired_electrons_tried_in_either_method": [0, 2], "starts": {"HSE06": 2, "r²SCAN": 11}, "largest_force_ev_per_angstrom": 0.014, "relaxed_positions_of_atoms_that_moved_over_0.15_angstrom": {"O16": [6.75, 5.09, 5.79], "O26": [8.66, 3.77, 7.41], "O30": [7.11, 3.55, 10.67], "O50": [8.22, 2.23, 5.27], "O71": [6.89, 8.18, 7.37], "Zr83": [8.8, 3.12, 9.45], "Zr88": [10.97, 6.69, 8.21], "As108": [8.27, 5.49, 8.19]}}, {"charge": "0", "unpaired_electrons": 1, "carriers": "on or beside the defect", "formation_energy_in_r2scan_ev": 6.16, "bonds_of_the_added_As": "Zr at 2.74, Zr at 2.85, Zr at 2.98, Zr at 3.09 Å", "atoms_with_most_spin": [{"atom": "As108", "spin": 0.63}, {"atom": "O26", "spin": 0.11, "from_the_added_atom_angstrom": 2.7, "bonds": "Zr at 2.08, Zr at 2.11, Zr at 2.23 Å"}], "unpaired_electrons_tried_in_either_method": [1], "starts": {"HSE06": 1, "r²SCAN": 17}, "largest_force_ev_per_angstrom": 0.022, "relaxed_positions_of_atoms_that_moved_over_0.15_angstrom": {"O4": [8.55, 8.7, 5.68], "O8": [3.06, 0.94, 4.54], "O12": [4.64, 3.86, 4.62], "O13": [1.47, 8.22, 5.61], "O16": [6.75, 5.07, 5.82], "O17": [9.92, 2.92, 1.9], "O19": [7.67, 9.48, 9.28], "O21": [7.37, 10.92, 6.44], "O23": [6.16, 8.56, 4.35], "O25": [8.48, 10.63, 3.27], "O27": [5.61, 0.01, 3.57], "O29": [0.14, 1.19, 4.16], "O30": [7.12, 3.61, 10.58], "O36": [9.61, 4.3, 10.84], "O39": [5.36, 1.62, 5.55], "O58": [2.03, 3.5, 4.44], "O59": [10.33, 8.42, 7.41], "O63": [10.79, 9.74, 4.55], "O71": [6.46, 8.6, 7.2], "Zr75": [0.54, 2.89, 3.19], "Zr83": [8.79, 3.18, 9.31], "Zr85": [5.52, 10.35, 5.68], "Zr88": [10.97, 6.72, 8.22], "Zr89": [9.38, 0.46, 4.67], "Zr93": [6.94, 7.23, 5.76], "As108": [8.24, 5.91, 8.23]}}, {"charge": "−1", "unpaired_electrons": 0, "lowest_of_the_charges_tried_at_fermi_levels": "above 3.23 eV", "formation_energy_in_r2scan_ev": 8.18, "correction_included_in_hse06_ev": -0.12, "bonds_of_the_added_As": "Zr at 2.70, Zr at 2.79, Zr at 2.88, Zr at 3.01, Zr at 3.15 Å", "unpaired_electrons_tried_in_either_method": [0], "starts": {"HSE06": 1, "r²SCAN": 8}, "largest_force_ev_per_angstrom": 0.024, "relaxed_positions_of_atoms_that_moved_over_0.15_angstrom": {"O2": [1.46, 9.88, 9.28], "O4": [8.6, 8.64, 5.68], "O8": [3.06, 0.95, 4.55], "O9": [8.82, 1.79, 11.22], "O11": [4.35, 0.01, 7.2], "O12": [4.63, 3.83, 4.58], "O13": [1.52, 8.21, 5.59], "O16": [6.75, 5.01, 5.77], "O17": [9.89, 2.91, 1.86], "O18": [5.1, 5.97, 8.71], "O19": [7.51, 9.43, 9.23], "O21": [7.43, 10.89, 6.43], "O22": [7.24, 7.3, 10.8], "O23": [6.16, 8.52, 4.35], "O25": [8.51, 10.57, 3.31], "O27": [5.65, -0.01, 3.62], "O29": [0.14, 1.18, 4.14], "O30": [7.09, 3.56, 10.54], "O33": [4.03, 8.43, 8.43], "O35": [4.93, 6.74, 6.01], "O36": [9.6, 4.26, 10.8], "O39": [5.35, 1.6, 5.6], "O41": [3.32, 10.72, 11.24], "O43": [4.82, 7.86, 10.72], "O46": [1.47, 3.26, 10.92], "O52": [10.6, 7.41, 10.13], "O53": [6.73, 10.74, 0.81], "O55": [11.09, 6.14, 6.22], "O58": [2.01, 3.51, 4.4], "O59": [10.42, 8.43, 7.4], "O61": [8.69, 6.34, 4.74], "O62": [4.39, 2.75, 10.91], "O63": [10.82, 9.71, 4.54], "O66": [6.31, 2.31, 1.97], "O67": [5.37, 11.02, 9.91], "O68": [3.81, 0.85, 1.88], "O71": [6.48, 8.6, 7.1], "Zr75": [0.52, 2.88, 3.16], "Zr77": [8.09, 10.86, 10.57], "Zr80": [4.97, 0.94, 11.59], "Zr81": [6.21, 7.86, 9.09], "Zr83": [8.79, 3.14, 9.26], "Zr85": [5.58, 10.27, 5.72], "Zr86": [3.13, 1.52, 6.47], "Zr88": [10.99, 6.72, 8.22], "Zr89": [9.39, 0.44, 4.71], "Zr92": [4.78, 1.93, 3.41], "Zr93": [6.99, 7.17, 5.72], "Zr100": [7.87, 3.27, 1.24], "Zr101": [3.6, 10.38, 9.17], "As108": [8.28, 6.06, 8.21]}}]}